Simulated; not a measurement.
{"formula": "Ba4CaB3N6", "space_group": "Im-3m", "property": "optical response and colour of a metal", "method": {"name": "r²SCAN", "program": "dft", "known_error": "In our tests on 21 metals, its reflectance near 633 nm missed the measured one by 4 percentage points in the median, but by 19 to 28 in copper, TiN and AuAl₂, and in an earlier test by 38 in VN."}, "notes": ["The spectrum is that of independent particles, without local fields or spin–orbit coupling. The free electrons' damping isn't calculated, but taken as 0.1 eV. The transitions between bands are smeared by 0.1 eV, and their lifetimes, which would smooth peaks and dips, are left out.", "A reflectance is a flat surface's at normal incidence, and the colour is that of its mirror reflection in daylight. They and ε are means over polarisations. The film is free-standing and has that mean ε, and the sunlight is AM1.5G. The sphere is far smaller than the wavelength, and a value for a range is a mean over photon energy. The dip is the lowest clear local minimum from 390 to 750 nm, and its place is only rough.", "The lowest plasmon is taken as the first energy at which ε₁ rises through zero with an ε₂ under 2, or under 5 if that zero is sharp. The strongest peak of energy loss can lie far higher."], "values": {"unscreened_plasma_energy_of_free_electrons_eV": 1.64, "lowest_plasmon_eV": 1.22, "interband_onset_eV": null, "width_of_clear_window_above_plasmon_eV": 0.54, "reflectance_percent": {"450 nm": 12, "550 nm": 9, "633 nm": 11, "650 nm": 12}, "permittivity_at_633_nm": {"ε1": 2.8, "ε2": 1.8}, "dip_in_reflectance": {"wavelength_nm": 590, "reflectance_percent": 8}, "interband_ε2": {"0.5 eV": 19, "0.75 eV": 7.5, "1 eV": 1.4, "1.25 eV": 0.71, "1.5 eV": 0.61, "2 eV": 1.5, "3 eV": 0.21, "5 eV": 1.4}, "colour_CIELAB": {"L*": 36, "a*": 3, "b*": -8, "C*": 8}, "sunlight_absorbed_by_an_opaque_piece_percent": 78, "daylight_through_a_10_nm_film_percent": 90, "absorption_of_a_small_sphere_in_water_um2_per_um3": {"400 to 700 nm": 3.7, "700 to 1350 nm": 14}, "mean_interband_ε2_from_800_to_2500_nm": 4.8}, "structure": {"cell": {"a": 7.899}, "sites": [["Ba", "8c", 0.25, 0.25, 0.25], ["Ca", "2a", 0, 0, 0], ["B", "6b", 0, 0.5, 0.5], ["N", "12e", 0.3281, 0, 0]], "relaxed_in": "r²SCAN", "starting_structure": "a guess, made by putting other elements into another crystal's structure, and relaxing or resizing it with learned potentials"}, "ground_state": {"method": "r²SCAN", "program": "dft", "energy_above_hull_meV_per_atom": 49, "magnetic_order": "none"}, "notes_on_the_results": {"notes": ["With the transitions between bands, the lowest plasmon lies at 1.22 eV, where the mean ε₁ rises through zero and ε₂, with the free electrons' part, is 0.90.", "Up to 8 eV, the mean ε₂ of the transitions between bands has local peaks of 1.9 at 1.9 eV and 5.9 at 3.9 eV. It is already over 1 at 0.3 eV, the lowest energy that is looked at, so no onset is given. But it falls under 1 higher up. Counting only energies below 5 eV, it stays there longest from 2.10 eV, and that stretch ends at 3.31 eV. It stays under 1 from the plasmon up to 1.76 eV, which is a clear window of 0.54 eV.", "Between 0.5 and 5 eV, a small sphere of it in water absorbs with its most prominent peak at 0.99 eV, where its cross-section for each volume is 61 μm² per μm³ and ε is −3.3 + 1.7i. The sphere's plasmon needs ε₁ near −3.5 and a small ε₂.", "The remaining notes are on the crystal's structure and ground state.", "The ground state's Fermi level lies about 0.3 eV above a gap of about 2.9 eV, with 1 electron between them for every 14 atoms."]}, "run_times": {"this_property": ["r²SCAN single point with independent-particle optics (14 atoms, 7×7×7 k-mesh, 145 bands, k·p interpolation between the k-points): 58 s on 4 vCPUs (AMD EPYC)."]}}